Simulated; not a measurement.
{"material": "amorphous B₀.₇Sc₀.₃O₀.₉₁N₀.₃₉ on GaN", "family": "amorphous insulators on GaN and silicon carbide", "design": {"channel": "GaN", "host": "B", "guest": "Sc", "share": 0.3, "nitrogen": 0.3}, "what": "one periodic stack of amorphous B₀.₇Sc₀.₃O₀.₉₁N₀.₃₉ and GaN(0001), with two interfaces", "formula": "Ga120Sc18B42H18N146O60", "method": "Quenched from the melt with the learned potential PET-MAD, and partly relaxed in r²SCAN with the channel's inner planes held. The barriers use this stack's line-up, HSE06 edges for the channel, and dielectric-dependent PBE0 edges for the vibrating glass. The channel is two mirrored halves, whose backs are capped with hydrogen and face each other across a gap.", "check_against_measurements": {"summary": "Barriers for holes were compared with 18 photoemission values from three groups, mostly of simple oxides on GaN. A change of insulator within one group's values was 0.63 eV off, against 1.03 eV for predicting no change, but among the metal oxides alone it was hardly better than predicting no change. Barriers for electrons failed the same check (1.6 eV off, no better than no change), and oxynitrides, the interface's own dipole and the other properties are unchecked.", "properties": {"barrier for holes": {"bar": "missed, with an error in a change of 0.63 eV, where 0.5 was allowed and predicting no change gives 1.03", "least_change_taken_as_resolved": "0.65 eV"}}, "failed": {"barrier for electrons": "an error in a change of 1.63 eV, against a bar of 0.50 and 1.60 for predicting no change"}}, "known_limit": "Against 12 measured cases on GaN and SiC, ten of this method's conduction edges were within about 0.8 eV, as often high as low. MgO's was about 3 eV too low, and that of an oxide of Al and Ti 1.5 eV too high. So a change in the barrier for electrons between insulators was no better than predicting none.", "caveats": ["By our own rule, a cell is partly crystallised if its cations' strongest Bragg peak is over half a perfect crystal's. Glassy ones have 0.15 to 0.4 of it, and some lie between.", "The hybrid's gaps of these glasses can miss those of real films by about 2 eV either way. Silica's is 9.9 eV against a measured 8.9 (Afanas'ev and Stesmans, 2000), and MgO's barriers on GaN are 2.3 eV for holes and 0.1 for electrons, against a measured 1.2 and 2.8 (Supardan and colleagues, 2019)."], "quench_ps": 14.1, "partly_crystallised": false, "strongest_bragg_peak_of_the_cations": 0.148, "barriers_ev": {"electrons": 2.264, "holes": 0.766}, "r2scan_gap_at_one_k_point_ev": 1.838, "largest_force_left_ev_angstrom": 0.292, "structure_from_learned_potential": {"lattice_angstrom": [[9.567, 5.524, 0.0], [-9.567, 5.524, 0.0], [0.0, 0.0, 46.63]], "sites_fractional": [["Ga", 0.0131, 0.5083, 0.6057], ["Ga", 0.1574, 0.826, 0.5989], ["Ga", 0.999, 0.9956, 0.6], ["Ga", 0.1629, 0.334, 0.6043], ["Ga", 0.3342, 0.6681, 0.5941], ["Ga", 0.3367, 0.1535, 0.6031], ["Ga", 0.497, 0.4918, 0.5997], ["Ga", 0.6596, 0.83, 0.6026], ["Ga", 0.4984, 0.9931, 0.6008], ["Ga", 0.668, 0.3369, 0.6025], ["Ga", 0.8218, 0.6695, 0.6044], ["Ga", 0.8398, 0.1681, 0.6032], ["N", 0.1674, 0.6655, 0.5859], ["N", 0.3292, 0.9896, 0.5865], ["N", 0.1701, 0.1678, 0.5907], ["N", 0.3303, 0.4967, 0.5887], ["N", 0.5005, 0.8318, 0.5853], ["N", 0.4973, 0.325, 0.5871], ["N", 0.658, 0.6625, 0.5871], ["N", 0.8307, 0.9974, 0.589], ["N", 0.6699, 0.1677, 0.5902], ["N", 0.8402, 0.5069, 0.5917], ["N", 0.9897, 0.8277, 0.5863], ["N", 0.0003, 0.3375, 0.5887], ["Ga", 0.1649, 0.6661, 0.5445], ["Ga", 0.333, 0.9992, 0.5455], ["Ga", 0.1681, 0.1673, 0.5471], ["Ga", 0.3328, 0.4977, 0.5454], ["Ga", 0.5018, 0.8347, 0.5443], ["Ga", 0.4997, 0.3313, 0.5458], ["Ga", 0.6665, 0.6667, 0.5459], ["Ga", 0.8327, 0.9997, 0.5465], ["Ga", 0.6679, 0.1676, 0.547], ["Ga", 0.8353, 0.5021, 0.5478], ["Ga", 0.9976, 0.832, 0.5453], ["Ga", 1.0, 0.3345, 0.5468], ["N", 0.0, 0.5, 0.5323], ["N", 0.1667, 0.8333, 0.5323], ["N", 0.0, 0.0, 0.5323], ["N", 0.1667, 0.3333, 0.5323], ["N", 0.3333, 0.6667, 0.5323], ["N", 0.3333, 0.1667, 0.5323], ["N", 0.5, 0.5, 0.5323], ["N", 0.6667, 0.8333, 0.5323], ["N", 0.5, 0.0, 0.5323], ["N", 0.6667, 0.3333, 0.5323], ["N", 0.8333, 0.6667, 0.5323], ["N", 0.8333, 0.1667, 0.5323], ["Ga", 0.0, 0.5, 0.4903], ["Ga", 0.1667, 0.8333, 0.4903], ["Ga", 0.0, 0.0, 0.4903], ["Ga", 0.1667, 0.3333, 0.4903], ["Ga", 0.3333, 0.6667, 0.4903], ["Ga", 0.3333, 0.1667, 0.4903], ["Ga", 0.5, 0.5, 0.4903], ["Ga", 0.6667, 0.8333, 0.4903], ["Ga", 0.5, 0.0, 0.4903], ["Ga", 0.6667, 0.3333, 0.4903], ["Ga", 0.8333, 0.6667, 0.4903], ["Ga", 0.8333, 0.1667, 0.4903], ["N", 0.1667, 0.6667, 0.4766], ["N", 0.3333, 1.0, 0.4766], ["N", 0.1667, 0.1667, 0.4766], ["N", 0.3333, 0.5, 0.4766], ["N", 0.5, 0.8333, 0.4766], ["N", 0.5, 0.3333, 0.4766], ["N", 0.6667, 0.6667, 0.4766], ["N", 0.8333, 1.0, 0.4766], ["N", 0.6667, 0.1667, 0.4766], ["N", 0.8333, 0.5, 0.4766], ["N", 0.0, 0.8333, 0.4766], ["N", 1.0, 0.3333, 0.4766], ["Ga", 0.1667, 0.6667, 0.4346], ["Ga", 0.3333, 1.0, 0.4346], ["Ga", 0.1667, 0.1667, 0.4346], ["Ga", 0.3333, 0.5, 0.4346], ["Ga", 0.5, 0.8333, 0.4346], ["Ga", 0.5, 0.3333, 0.4346], ["Ga", 0.6667, 0.6667, 0.4346], ["Ga", 0.8333, 1.0, 0.4346], ["Ga", 0.6667, 0.1667, 0.4346], ["Ga", 0.8333, 0.5, 0.4346], ["Ga", 0.0, 0.8333, 0.4346], ["Ga", 1.0, 0.3333, 0.4346], ["N", 0.0, 0.5, 0.4209], ["N", 0.1667, 0.8333, 0.4209], ["N", 0.0, 0.0, 0.4209], ["N", 0.1667, 0.3333, 0.4209], ["N", 0.3333, 0.6667, 0.4209], ["N", 0.3333, 0.1667, 0.4209], ["N", 0.5, 0.5, 0.4209], ["N", 0.6667, 0.8333, 0.4209], ["N", 0.5, 0.0, 0.4209], ["N", 0.6667, 0.3333, 0.4209], ["N", 0.8333, 0.6667, 0.4209], ["N", 0.8333, 0.1667, 0.4209], ["Ga", 0.0, 0.5, 0.3789], ["Ga", 0.1667, 0.8333, 0.3789], ["Ga", 0.0, 0.0, 0.3789], ["Ga", 0.1667, 0.3333, 0.3789], ["Ga", 0.3333, 0.6667, 0.3789], ["Ga", 0.3333, 0.1667, 0.3789], ["Ga", 0.5, 0.5, 0.3789], ["Ga", 0.6667, 0.8333, 0.3789], ["Ga", 0.5, 0.0, 0.3789], ["Ga", 0.6667, 0.3333, 0.3789], ["Ga", 0.8333, 0.6667, 0.3789], ["Ga", 0.8333, 0.1667, 0.3789], ["N", 0.1667, 0.6667, 0.3652], ["N", 0.3333, 1.0, 0.3652], ["N", 0.1667, 0.1667, 0.3652], ["N", 0.3333, 0.5, 0.3652], ["N", 0.5, 0.8333, 0.3652], ["N", 0.5, 0.3333, 0.3652], ["N", 0.6667, 0.6667, 0.3652], ["N", 0.8333, 1.0, 0.3652], ["N", 0.6667, 0.1667, 0.3652], ["N", 0.8333, 0.5, 0.3652], ["N", 0.0, 0.8333, 0.3652], ["N", 1.0, 0.3333, 0.3652], ["H", 0.3333, 1.0, 0.3433], ["H", 0.1667, 0.1667, 0.3433], ["H", 0.3333, 0.5, 0.3433], ["H", 0.5, 0.8333, 0.3433], ["H", 0.6667, 0.6667, 0.3433], ["H", 0.6667, 0.1667, 0.3433], ["H", 0.8333, 0.5, 0.3433], ["H", 0.0, 0.8333, 0.3433], ["H", 1.0, 0.3333, 0.3433], ["Ga", 0.9996, 0.4972, 0.9989], ["Ga", 0.1673, 0.8248, 0.0012], ["Ga", 0.9983, 0.9944, 0.9996], ["Ga", 0.1586, 0.3154, 0.9999], ["Ga", 0.3317, 0.6565, 0.0073], ["Ga", 0.336, 0.1566, 0.9992], ["Ga", 0.5196, 0.4899, 0.9969], ["Ga", 0.6636, 0.8347, 0.9988], ["Ga", 0.4997, 0.9931, 0.0025], ["Ga", 0.6703, 0.3436, 0.997], ["Ga", 0.8369, 0.6732, 0.9993], ["Ga", 0.8279, 0.1758, 0.0041], ["N", 0.1663, 0.6586, 0.0158], ["N", 0.3312, 0.9911, 0.0145], ["N", 0.1694, 0.1569, 0.0137], ["N", 0.3371, 0.4883, 0.009], ["N", 0.4966, 0.8256, 0.0151], ["N", 0.4958, 0.3214, 0.0146], ["N", 0.6652, 0.6687, 0.013], ["N", 0.8313, 0.0033, 0.0127], ["N", 0.6569, 0.1632, 0.0159], ["N", 0.8382, 0.5056, 0.013], ["N", 0.0041, 0.8323, 0.0141], ["N", 0.0035, 0.3341, 0.0144], ["Ga", 0.1648, 0.6658, 0.057], ["Ga", 0.3329, 0.9996, 0.0559], ["Ga", 0.1676, 0.1644, 0.0554], ["Ga", 0.3345, 0.496, 0.0554], ["Ga", 0.5014, 0.8343, 0.0569], ["Ga", 0.4998, 0.3311, 0.0555], ["Ga", 0.6664, 0.6668, 0.055], ["Ga", 0.8332, 0.0001, 0.0553], ["Ga", 0.6649, 0.1673, 0.0566], ["Ga", 0.8335, 0.5004, 0.0549], ["Ga", 0.0002, 0.8329, 0.0557], ["Ga", 0.0011, 0.3346, 0.0561], ["N", 0.0, 0.5, 0.0694], ["N", 0.1667, 0.8333, 0.0694], ["N", 0.0, 0.0, 0.0694], ["N", 0.1667, 0.3333, 0.0694], ["N", 0.3333, 0.6667, 0.0694], ["N", 0.3333, 0.1667, 0.0694], ["N", 0.5, 0.5, 0.0694], ["N", 0.6667, 0.8333, 0.0694], ["N", 0.5, 0.0, 0.0694], ["N", 0.6667, 0.3333, 0.0694], ["N", 0.8333, 0.6667, 0.0694], ["N", 0.8333, 0.1667, 0.0694], ["Ga", 0.0, 0.5, 0.1114], ["Ga", 0.1667, 0.8333, 0.1114], ["Ga", 0.0, 0.0, 0.1114], ["Ga", 0.1667, 0.3333, 0.1114], ["Ga", 0.3333, 0.6667, 0.1114], ["Ga", 0.3333, 0.1667, 0.1114], ["Ga", 0.5, 0.5, 0.1114], ["Ga", 0.6667, 0.8333, 0.1114], ["Ga", 0.5, 0.0, 0.1114], ["Ga", 0.6667, 0.3333, 0.1114], ["Ga", 0.8333, 0.6667, 0.1114], ["Ga", 0.8333, 0.1667, 0.1114], ["N", 0.1667, 0.6667, 0.1251], ["N", 0.3333, 1.0, 0.1251], ["N", 0.1667, 0.1667, 0.1251], ["N", 0.3333, 0.5, 0.1251], ["N", 0.5, 0.8333, 0.1251], ["N", 0.5, 0.3333, 0.1251], ["N", 0.6667, 0.6667, 0.1251], ["N", 0.8333, 1.0, 0.1251], ["N", 0.6667, 0.1667, 0.1251], ["N", 0.8333, 0.5, 0.1251], ["N", 0.0, 0.8333, 0.1251], ["N", 1.0, 0.3333, 0.1251], ["Ga", 0.1667, 0.6667, 0.1671], ["Ga", 0.3333, 1.0, 0.1671], ["Ga", 0.1667, 0.1667, 0.1671], ["Ga", 0.3333, 0.5, 0.1671], ["Ga", 0.5, 0.8333, 0.1671], ["Ga", 0.5, 0.3333, 0.1671], ["Ga", 0.6667, 0.6667, 0.1671], ["Ga", 0.8333, 1.0, 0.1671], ["Ga", 0.6667, 0.1667, 0.1671], ["Ga", 0.8333, 0.5, 0.1671], ["Ga", 0.0, 0.8333, 0.1671], ["Ga", 1.0, 0.3333, 0.1671], ["N", 0.0, 0.5, 0.1808], ["N", 0.1667, 0.8333, 0.1808], ["N", 0.0, 0.0, 0.1808], ["N", 0.1667, 0.3333, 0.1808], ["N", 0.3333, 0.6667, 0.1808], ["N", 0.3333, 0.1667, 0.1808], ["N", 0.5, 0.5, 0.1808], ["N", 0.6667, 0.8333, 0.1808], ["N", 0.5, 0.0, 0.1808], ["N", 0.6667, 0.3333, 0.1808], ["N", 0.8333, 0.6667, 0.1808], ["N", 0.8333, 0.1667, 0.1808], ["Ga", 0.0, 0.5, 0.2228], ["Ga", 0.1667, 0.8333, 0.2228], ["Ga", 0.0, 0.0, 0.2228], ["Ga", 0.1667, 0.3333, 0.2228], ["Ga", 0.3333, 0.6667, 0.2228], ["Ga", 0.3333, 0.1667, 0.2228], ["Ga", 0.5, 0.5, 0.2228], ["Ga", 0.6667, 0.8333, 0.2228], ["Ga", 0.5, 0.0, 0.2228], ["Ga", 0.6667, 0.3333, 0.2228], ["Ga", 0.8333, 0.6667, 0.2228], ["Ga", 0.8333, 0.1667, 0.2228], ["N", 0.1667, 0.6667, 0.2365], ["N", 0.3333, 1.0, 0.2365], ["N", 0.1667, 0.1667, 0.2365], ["N", 0.3333, 0.5, 0.2365], ["N", 0.5, 0.8333, 0.2365], ["N", 0.5, 0.3333, 0.2365], ["N", 0.6667, 0.6667, 0.2365], ["N", 0.8333, 1.0, 0.2365], ["N", 0.6667, 0.1667, 0.2365], ["N", 0.8333, 0.5, 0.2365], ["N", 0.0, 0.8333, 0.2365], ["N", 1.0, 0.3333, 0.2365], ["H", 0.3333, 1.0, 0.2584], ["H", 0.1667, 0.1667, 0.2584], ["H", 0.3333, 0.5, 0.2584], ["H", 0.5, 0.8333, 0.2584], ["H", 0.6667, 0.6667, 0.2584], ["H", 0.6667, 0.1667, 0.2584], ["H", 0.8333, 0.5, 0.2584], ["H", 0.0, 0.8333, 0.2584], ["H", 1.0, 0.3333, 0.2584], ["N", 0.2332, 0.0618, 0.8697], ["B", 0.0093, 0.2533, 0.6571], ["O", 0.7032, 0.5112, 0.8346], ["B", 0.874, 0.8104, 0.8439], ["O", 0.5837, 0.6396, 0.6794], ["N", 0.8257, 0.7079, 0.9597], ["B", 0.7992, 0.2783, 0.9452], ["B", 0.39, 0.3576, 0.7915], ["O", 0.3778, 0.3258, 0.9145], ["O", 0.0086, 0.9567, 0.6392], ["O", 0.0216, 0.1747, 0.8526], ["O", 0.9818, 0.8817, 0.7601], ["N", 0.4903, 0.8447, 0.6862], ["Sc", 0.031, 0.2644, 0.8924], ["N", 0.1462, 0.8761, 0.725], ["N", 0.0913, 0.7783, 0.637], ["N", 0.1464, 0.3565, 0.6453], ["O", 0.2946, 0.6811, 0.9361], ["O", 0.8923, 0.1701, 0.642], ["B", 0.4179, 0.0211, 0.6537], ["Sc", 0.8889, 0.7011, 0.8951], ["Sc", 0.5677, 0.3382, 0.9225], ["O", 0.8337, 0.8381, 0.9175], ["N", 0.0682, 0.5344, 0.9599], ["Sc", 0.3669, 0.6743, 0.7146], ["O", 0.1054, 0.8846, 0.906], ["O", 0.8082, 0.0356, 0.8766], ["O", 0.4709, 0.44, 0.6389], ["O", 0.6891, 0.2407, 0.9281], ["N", 0.3608, 0.1036, 0.6416], ["B", 0.2787, 0.5679, 0.9215], ["O", 0.6491, 0.3679, 0.641], ["B", 0.0472, 0.8647, 0.6496], ["B", 0.2719, 0.481, 0.8157], ["N", 0.7553, 0.719, 0.8635], ["N", 0.057, 0.0557, 0.7227], ["B", 0.8973, 0.052, 0.8546], ["O", 0.1964, 0.7934, 0.9632], ["O", 0.0451, 0.8681, 0.6796], ["N", 0.9788, 0.9787, 0.959], ["O", 0.8788, 0.3037, 0.879], ["O", 0.4445, 0.1342, 0.8984], ["N", 0.3846, 0.8883, 0.7284], ["B", 0.5938, 0.4452, 0.7624], ["O", 0.0956, 0.2391, 0.9636], ["O", 0.1587, 0.0859, 0.8063], ["Sc", 0.2382, 0.0889, 0.9196], ["B", 0.1774, 0.1791, 0.7836], ["B", 0.1831, 0.6744, 0.9529], ["Sc", 0.8468, 0.5571, 0.7996], ["B", 0.4329, 0.0562, 0.9555], ["N", 0.3042, 0.3723, 0.8123], ["Sc", 0.626, 0.3011, 0.8363], ["O", 0.5139, 0.3854, 0.7388], ["N", 0.6092, 0.8065, 0.6421], ["B", 0.4749, 0.6544, 0.8451], ["O", 0.1452, 0.4686, 0.81], ["B", 0.3812, 0.1508, 0.8743], ["O", 0.8738, 0.9446, 0.8361], ["B", 0.1153, 0.687, 0.6554], ["B", 0.342, 0.1804, 0.6643], ["O", 0.4766, 0.1298, 0.8114], ["Sc", 0.794, 0.7295, 0.7459], ["B", 0.0804, 0.515, 0.7579], ["N", 0.6217, 0.4519, 0.9654], ["N", 0.0166, 0.8341, 0.8579], ["B", 0.0431, 0.433, 0.9391], ["Sc", 0.2761, 0.982, 0.8039], ["N", 0.6033, 0.0484, 0.7581], ["B", 0.8801, 0.8437, 0.9454], ["Sc", 0.9035, 0.9727, 0.7914], ["O", 0.9271, 0.3032, 0.9337], ["O", 0.6348, 0.8623, 0.9603], ["O", 0.5334, 0.4358, 0.789], ["O", 0.0609, 0.1779, 0.7743], ["B", 0.4317, 0.921, 0.698], ["O", 0.1444, 0.7246, 0.6848], ["B", 0.2599, 0.8776, 0.7407], ["B", 0.1185, 0.8233, 0.6964], ["Sc", 0.0105, 0.0393, 0.6813], ["N", 0.8123, 0.1045, 0.7936], ["O", 0.7097, 0.5479, 0.9187], ["B", 0.7208, 0.5739, 0.9482], ["Sc", 0.6684, 0.1311, 0.8883], ["O", 0.0053, 0.2232, 0.6868], ["B", 0.0293, 0.7873, 0.8295], ["O", 0.7541, 0.6901, 0.6414], ["O", 0.0177, 0.561, 0.7779], ["Sc", 0.9448, 0.3208, 0.7945], ["N", 0.9033, 0.7601, 0.815], ["B", 0.583, 0.9332, 0.9454], ["O", 0.7982, 0.2957, 0.9737], ["B", 0.5286, 0.8657, 0.656], ["Sc", 0.0801, 0.2486, 0.7291], ["B", 0.6543, 0.713, 0.6532], ["O", 0.5232, 0.5607, 0.8442], ["O", 0.3662, 0.6208, 0.8244], ["O", 0.4031, 0.8954, 0.8191], ["N", 0.5635, 0.6788, 0.7309], ["B", 0.0439, 0.1194, 0.9476], ["O", 0.4631, 0.3015, 0.6758], ["Sc", 0.2493, 0.7005, 0.7959], ["B", 0.5869, 0.7645, 0.7556], ["O", 0.218, 0.6038, 0.7524], ["B", 0.7051, 0.0735, 0.7763], ["O", 0.518, 0.7579, 0.8638], ["O", 0.7099, 0.817, 0.7715], ["O", 0.1396, 0.775, 0.8202], ["O", 0.6106, 0.9558, 0.9163], ["B", 0.5404, 0.3744, 0.6509], ["N", 0.4839, 0.9529, 0.6401], ["O", 0.009, 0.3737, 0.7514], ["O", 0.2552, 0.8704, 0.7702], ["N", 0.3648, 0.1275, 0.9574], ["O", 0.6923, 0.3382, 0.8787], ["O", 0.4806, 0.7925, 0.7634], ["O", 0.736, 0.5325, 0.7613], ["B", 0.337, 0.4081, 0.9014], ["O", 0.1415, 0.4569, 0.9177], ["O", 0.9219, 0.5399, 0.8872], ["O", 0.7886, 0.7855, 0.7062], ["N", 0.3151, 0.2513, 0.7697], ["N", 0.506, 0.9914, 0.9605], ["B", 0.3689, 0.3201, 0.7418], ["O", 0.589, 0.0859, 0.8484], ["O", 0.0757, 0.1399, 0.9182], ["O", 0.2428, 0.3591, 0.8791], ["B", 0.8393, 0.405, 0.8815], ["B", 0.6451, 0.7054, 0.7047], ["O", 0.3988, 0.0089, 0.6835], ["O", 0.3816, 0.5443, 0.9122], ["B", 0.66, 0.595, 0.8476], ["B", 0.172, 0.4941, 0.6587], ["O", 0.4384, 0.2634, 0.8561], ["B", 0.1227, 0.9261, 0.8777], ["Sc", 0.3263, 0.3996, 0.6751], ["O", 0.2214, 0.1741, 0.6721], ["B", 0.4959, 0.0285, 0.8261], ["Sc", 0.2326, 0.2281, 0.8452], ["O", 0.8031, 0.3636, 0.8113], ["N", 0.2564, 0.5346, 0.6838], ["B", 0.496, 0.9195, 0.7503], ["B", 0.0646, 0.9456, 0.7356], ["O", 0.2919, 0.3409, 0.722], ["Sc", 0.6781, 0.833, 0.8916], ["N", 0.1055, 0.5621, 0.6442]]}, "structure_after_r2scan": {"lattice_angstrom": [[9.567, 5.524, 0.0], [-9.567, 5.524, 0.0], [0.0, 0.0, 46.63]], "sites_fractional": [["Ga", 0.0139, 0.5108, 0.6061], ["Ga", 0.1576, 0.8283, 0.5994], ["Ga", 0.9983, 0.9962, 0.6006], ["Ga", 0.1628, 0.3355, 0.6046], ["Ga", 0.3349, 0.6701, 0.5949], ["Ga", 0.3353, 0.1539, 0.6034], ["Ga", 0.4963, 0.4929, 0.6004], ["Ga", 0.66, 0.831, 0.6013], ["Ga", 0.498, 0.9945, 0.6001], ["Ga", 0.6666, 0.338, 0.6031], ["Ga", 0.8214, 0.6711, 0.6047], ["Ga", 0.8401, 0.1676, 0.6033], ["N", 0.1678, 0.6677, 0.5861], ["N", 0.3287, 0.9913, 0.5863], ["N", 0.1691, 0.1685, 0.5908], ["N", 0.3301, 0.4982, 0.5888], ["N", 0.5001, 0.8329, 0.5848], ["N", 0.4964, 0.3261, 0.5872], ["N", 0.6575, 0.6621, 0.5869], ["N", 0.832, 0.9988, 0.5884], ["N", 0.671, 0.1699, 0.5902], ["N", 0.8395, 0.5077, 0.592], ["N", 0.9899, 0.8291, 0.5864], ["N", 0.9999, 0.3388, 0.589], ["Ga", 0.1651, 0.6665, 0.5449], ["Ga", 0.3327, 0.9993, 0.5455], ["Ga", 0.1678, 0.1674, 0.5474], ["Ga", 0.3328, 0.4981, 0.5458], ["Ga", 0.5012, 0.8344, 0.5441], ["Ga", 0.4995, 0.3315, 0.5461], ["Ga", 0.6663, 0.6663, 0.5459], ["Ga", 0.8331, 0.0, 0.5464], ["Ga", 0.6684, 0.1683, 0.5472], ["Ga", 0.8352, 0.5024, 0.5482], ["Ga", 0.9975, 0.8322, 0.5456], ["Ga", 0.9998, 0.3347, 0.5471], ["N", 0.0, 0.5, 0.5323], ["N", 0.1667, 0.8333, 0.5323], ["N", 0.0, 0.0, 0.5323], ["N", 0.1667, 0.3333, 0.5323], ["N", 0.3333, 0.6667, 0.5323], ["N", 0.3333, 0.1667, 0.5323], ["N", 0.5, 0.5, 0.5323], ["N", 0.6667, 0.8333, 0.5323], ["N", 0.5, 0.0, 0.5323], ["N", 0.6667, 0.3333, 0.5323], ["N", 0.8333, 0.6667, 0.5323], ["N", 0.8333, 0.1667, 0.5323], ["Ga", 0.0, 0.5, 0.4903], ["Ga", 0.1667, 0.8333, 0.4903], ["Ga", 0.0, 0.0, 0.4903], ["Ga", 0.1667, 0.3333, 0.4903], ["Ga", 0.3333, 0.6667, 0.4903], ["Ga", 0.3333, 0.1667, 0.4903], ["Ga", 0.5, 0.5, 0.4903], ["Ga", 0.6667, 0.8333, 0.4903], ["Ga", 0.5, 0.0, 0.4903], ["Ga", 0.6667, 0.3333, 0.4903], ["Ga", 0.8333, 0.6667, 0.4903], ["Ga", 0.8333, 0.1667, 0.4903], ["N", 0.1667, 0.6667, 0.4766], ["N", 0.3333, 1.0, 0.4766], ["N", 0.1667, 0.1667, 0.4766], ["N", 0.3333, 0.5, 0.4766], ["N", 0.5, 0.8333, 0.4766], ["N", 0.5, 0.3333, 0.4766], ["N", 0.6667, 0.6667, 0.4766], ["N", 0.8333, 1.0, 0.4766], ["N", 0.6667, 0.1667, 0.4766], ["N", 0.8333, 0.5, 0.4766], ["N", 0.0, 0.8333, 0.4766], ["N", 1.0, 0.3333, 0.4766], ["Ga", 0.1667, 0.6667, 0.4346], ["Ga", 0.3333, 1.0, 0.4346], ["Ga", 0.1667, 0.1667, 0.4346], ["Ga", 0.3333, 0.5, 0.4346], ["Ga", 0.5, 0.8333, 0.4346], ["Ga", 0.5, 0.3333, 0.4346], ["Ga", 0.6667, 0.6667, 0.4346], ["Ga", 0.8333, 1.0, 0.4346], ["Ga", 0.6667, 0.1667, 0.4346], ["Ga", 0.8333, 0.5, 0.4346], ["Ga", 0.0, 0.8333, 0.4346], ["Ga", 1.0, 0.3333, 0.4346], ["N", 0.0, 0.5, 0.4209], ["N", 0.1667, 0.8333, 0.4209], ["N", 0.0, 0.0, 0.4209], ["N", 0.1667, 0.3333, 0.4209], ["N", 0.3333, 0.6667, 0.4209], ["N", 0.3333, 0.1667, 0.4209], ["N", 0.5, 0.5, 0.4209], ["N", 0.6667, 0.8333, 0.4209], ["N", 0.5, 0.0, 0.4209], ["N", 0.6667, 0.3333, 0.4209], ["N", 0.8333, 0.6667, 0.4209], ["N", 0.8333, 0.1667, 0.4209], ["Ga", 0.0, 0.5, 0.3789], ["Ga", 0.1667, 0.8333, 0.3789], ["Ga", 0.0, 0.0, 0.3789], ["Ga", 0.1667, 0.3333, 0.3789], ["Ga", 0.3333, 0.6667, 0.3789], ["Ga", 0.3333, 0.1667, 0.3789], ["Ga", 0.5, 0.5, 0.3789], ["Ga", 0.6667, 0.8333, 0.3789], ["Ga", 0.5, 0.0, 0.3789], ["Ga", 0.6667, 0.3333, 0.3789], ["Ga", 0.8333, 0.6667, 0.3789], ["Ga", 0.8333, 0.1667, 0.3789], ["N", 0.1667, 0.6667, 0.3652], ["N", 0.3333, 1.0, 0.3652], ["N", 0.1667, 0.1667, 0.3652], ["N", 0.3333, 0.5, 0.3652], ["N", 0.5, 0.8333, 0.3652], ["N", 0.5, 0.3333, 0.3652], ["N", 0.6667, 0.6667, 0.3652], ["N", 0.8333, 1.0, 0.3652], ["N", 0.6667, 0.1667, 0.3652], ["N", 0.8333, 0.5, 0.3652], ["N", 0.0, 0.8333, 0.3652], ["N", 1.0, 0.3333, 0.3652], ["H", 0.3333, 1.0, 0.3433], ["H", 0.1667, 0.1667, 0.3433], ["H", 0.3333, 0.5, 0.3433], ["H", 0.5, 0.8333, 0.3433], ["H", 0.6667, 0.6667, 0.3433], ["H", 0.6667, 0.1667, 0.3433], ["H", 0.8333, 0.5, 0.3433], ["H", 0.0, 0.8333, 0.3433], ["H", 1.0, 0.3333, 0.3433], ["Ga", 0.0027, 0.5022, 0.9988], ["Ga", 0.1691, 0.8303, 0.0012], ["Ga", 0.002, 0.0016, 0.9994], ["Ga", 0.1627, 0.3219, 0.9999], ["Ga", 0.334, 0.6613, 0.0068], ["Ga", 0.3392, 0.1624, 0.9984], ["Ga", 0.5244, 0.497, 0.9961], ["Ga", 0.667, 0.841, 0.9979], ["Ga", 0.5017, 0.9984, 0.0017], ["Ga", 0.6749, 0.3504, 0.9963], ["Ga", 0.8398, 0.6808, 0.9989], ["Ga", 0.8293, 0.1798, 0.0039], ["N", 0.169, 0.664, 0.0157], ["N", 0.334, 0.9965, 0.0142], ["N", 0.1731, 0.1627, 0.0137], ["N", 0.3401, 0.4936, 0.0094], ["N", 0.4993, 0.8308, 0.0145], ["N", 0.5005, 0.3278, 0.0138], ["N", 0.6676, 0.6747, 0.0129], ["N", 0.8337, 0.0077, 0.0127], ["N", 0.659, 0.1674, 0.0158], ["N", 0.8409, 0.5116, 0.0128], ["N", 0.007, 0.8389, 0.0142], ["N", 0.0055, 0.338, 0.0143], ["Ga", 0.1651, 0.6663, 0.0569], ["Ga", 0.3333, 0.0003, 0.0556], ["Ga", 0.168, 0.165, 0.0553], ["Ga", 0.335, 0.4967, 0.0551], ["Ga", 0.5019, 0.835, 0.0565], ["Ga", 0.5003, 0.3318, 0.0551], ["Ga", 0.6664, 0.6676, 0.0548], ["Ga", 0.8333, 0.0006, 0.0551], ["Ga", 0.665, 0.1676, 0.0564], ["Ga", 0.8336, 0.5011, 0.0547], ["Ga", 0.0004, 0.8336, 0.0556], ["Ga", 0.0012, 0.3349, 0.056], ["N", 0.0, 0.5, 0.0694], ["N", 0.1667, 0.8333, 0.0694], ["N", 0.0, 0.0, 0.0694], ["N", 0.1667, 0.3333, 0.0694], ["N", 0.3333, 0.6667, 0.0694], ["N", 0.3333, 0.1667, 0.0694], ["N", 0.5, 0.5, 0.0694], ["N", 0.6667, 0.8333, 0.0694], ["N", 0.5, 0.0, 0.0694], ["N", 0.6667, 0.3333, 0.0694], ["N", 0.8333, 0.6667, 0.0694], ["N", 0.8333, 0.1667, 0.0694], ["Ga", 0.0, 0.5, 0.1114], ["Ga", 0.1667, 0.8333, 0.1114], ["Ga", 0.0, 0.0, 0.1114], ["Ga", 0.1667, 0.3333, 0.1114], ["Ga", 0.3333, 0.6667, 0.1114], ["Ga", 0.3333, 0.1667, 0.1114], ["Ga", 0.5, 0.5, 0.1114], ["Ga", 0.6667, 0.8333, 0.1114], ["Ga", 0.5, 0.0, 0.1114], ["Ga", 0.6667, 0.3333, 0.1114], ["Ga", 0.8333, 0.6667, 0.1114], ["Ga", 0.8333, 0.1667, 0.1114], ["N", 0.1667, 0.6667, 0.1251], ["N", 0.3333, 1.0, 0.1251], ["N", 0.1667, 0.1667, 0.1251], ["N", 0.3333, 0.5, 0.1251], ["N", 0.5, 0.8333, 0.1251], ["N", 0.5, 0.3333, 0.1251], ["N", 0.6667, 0.6667, 0.1251], ["N", 0.8333, 1.0, 0.1251], ["N", 0.6667, 0.1667, 0.1251], ["N", 0.8333, 0.5, 0.1251], ["N", 0.0, 0.8333, 0.1251], ["N", 1.0, 0.3333, 0.1251], ["Ga", 0.1667, 0.6667, 0.1671], ["Ga", 0.3333, 1.0, 0.1671], ["Ga", 0.1667, 0.1667, 0.1671], ["Ga", 0.3333, 0.5, 0.1671], ["Ga", 0.5, 0.8333, 0.1671], ["Ga", 0.5, 0.3333, 0.1671], ["Ga", 0.6667, 0.6667, 0.1671], ["Ga", 0.8333, 1.0, 0.1671], ["Ga", 0.6667, 0.1667, 0.1671], ["Ga", 0.8333, 0.5, 0.1671], ["Ga", 0.0, 0.8333, 0.1671], ["Ga", 1.0, 0.3333, 0.1671], ["N", 0.0, 0.5, 0.1808], ["N", 0.1667, 0.8333, 0.1808], ["N", 0.0, 0.0, 0.1808], ["N", 0.1667, 0.3333, 0.1808], ["N", 0.3333, 0.6667, 0.1808], ["N", 0.3333, 0.1667, 0.1808], ["N", 0.5, 0.5, 0.1808], ["N", 0.6667, 0.8333, 0.1808], ["N", 0.5, 0.0, 0.1808], ["N", 0.6667, 0.3333, 0.1808], ["N", 0.8333, 0.6667, 0.1808], ["N", 0.8333, 0.1667, 0.1808], ["Ga", 0.0, 0.5, 0.2228], ["Ga", 0.1667, 0.8333, 0.2228], ["Ga", 0.0, 0.0, 0.2228], ["Ga", 0.1667, 0.3333, 0.2228], ["Ga", 0.3333, 0.6667, 0.2228], ["Ga", 0.3333, 0.1667, 0.2228], ["Ga", 0.5, 0.5, 0.2228], ["Ga", 0.6667, 0.8333, 0.2228], ["Ga", 0.5, 0.0, 0.2228], ["Ga", 0.6667, 0.3333, 0.2228], ["Ga", 0.8333, 0.6667, 0.2228], ["Ga", 0.8333, 0.1667, 0.2228], ["N", 0.1667, 0.6667, 0.2365], ["N", 0.3333, 1.0, 0.2365], ["N", 0.1667, 0.1667, 0.2365], ["N", 0.3333, 0.5, 0.2365], ["N", 0.5, 0.8333, 0.2365], ["N", 0.5, 0.3333, 0.2365], ["N", 0.6667, 0.6667, 0.2365], ["N", 0.8333, 1.0, 0.2365], ["N", 0.6667, 0.1667, 0.2365], ["N", 0.8333, 0.5, 0.2365], ["N", 0.0, 0.8333, 0.2365], ["N", 1.0, 0.3333, 0.2365], ["H", 0.3333, 1.0, 0.2584], ["H", 0.1667, 0.1667, 0.2584], ["H", 0.3333, 0.5, 0.2584], ["H", 0.5, 0.8333, 0.2584], ["H", 0.6667, 0.6667, 0.2584], ["H", 0.6667, 0.1667, 0.2584], ["H", 0.8333, 0.5, 0.2584], ["H", 0.0, 0.8333, 0.2584], ["H", 1.0, 0.3333, 0.2584], ["N", 0.2497, 0.0918, 0.87], ["B", 0.0116, 0.2534, 0.6574], ["O", 0.6947, 0.5422, 0.8272], ["B", 0.8937, 0.8335, 0.8427], ["O", 0.5939, 0.6632, 0.6801], ["N", 0.8332, 0.7269, 0.9598], ["B", 0.8055, 0.2905, 0.9448], ["B", 0.4016, 0.4256, 0.7891], ["O", 0.3923, 0.346, 0.913], ["O", 0.0006, 0.9521, 0.6397], ["O", 0.0425, 0.2049, 0.8505], ["O", 0.001, 0.8831, 0.7611], ["N", 0.5083, 0.8583, 0.6851], ["Sc", 0.0394, 0.2798, 0.8911], ["N", 0.1723, 0.904, 0.7237], ["N", 0.0919, 0.7832, 0.6376], ["N", 0.1444, 0.36, 0.6452], ["O", 0.2961, 0.6941, 0.9362], ["O", 0.8971, 0.1626, 0.6418], ["B", 0.4251, 0.0297, 0.6532], ["Sc", 0.9071, 0.7265, 0.8935], ["Sc", 0.5851, 0.3656, 0.9202], ["O", 0.8502, 0.8578, 0.917], ["N", 0.0709, 0.5419, 0.96], ["Sc", 0.3632, 0.6904, 0.7129], ["O", 0.1224, 0.9097, 0.9051], ["O", 0.8373, 0.066, 0.8764], ["O", 0.4665, 0.4422, 0.6394], ["O", 0.7008, 0.2666, 0.9272], ["N", 0.3563, 0.1023, 0.6417], ["B", 0.2831, 0.5815, 0.9219], ["O", 0.6418, 0.3667, 0.6413], ["B", 0.0427, 0.8639, 0.6507], ["B", 0.2831, 0.5265, 0.8166], ["N", 0.7722, 0.7419, 0.8615], ["N", 0.0187, 0.0248, 0.7225], ["B", 0.9209, 0.0806, 0.8532], ["O", 0.1924, 0.8009, 0.9631], ["O", 0.0346, 0.8613, 0.6809], ["N", 0.9887, 0.9971, 0.9589], ["O", 0.892, 0.3298, 0.879], ["O", 0.4687, 0.1597, 0.8959], ["N", 0.4123, 0.9149, 0.7277], ["B", 0.5954, 0.5359, 0.7565], ["O", 0.114, 0.2586, 0.9629], ["O", 0.2027, 0.1286, 0.8073], ["Sc", 0.2504, 0.1127, 0.9183], ["B", 0.2113, 0.2068, 0.7829], ["B", 0.1832, 0.6833, 0.953], ["Sc", 0.8521, 0.6007, 0.7918], ["B", 0.4411, 0.0699, 0.9547], ["N", 0.3101, 0.4157, 0.8118], ["Sc", 0.6513, 0.3428, 0.8344], ["O", 0.5181, 0.4439, 0.7352], ["N", 0.6102, 0.8105, 0.6401], ["B", 0.4873, 0.6881, 0.8476], ["O", 0.1645, 0.5265, 0.8081], ["B", 0.3989, 0.1766, 0.8728], ["O", 0.8952, 0.972, 0.8351], ["B", 0.1229, 0.6965, 0.6557], ["B", 0.331, 0.1747, 0.6646], ["O", 0.5177, 0.1711, 0.8083], ["Sc", 0.8195, 0.8143, 0.7357], ["B", 0.0961, 0.5431, 0.7547], ["N", 0.6301, 0.4688, 0.9642], ["N", 0.0377, 0.8593, 0.8568], ["B", 0.0485, 0.4412, 0.9392], ["Sc", 0.3117, 0.0241, 0.804], ["N", 0.6425, 0.0743, 0.7537], ["B", 0.8916, 0.8624, 0.9452], ["Sc", 0.9257, 0.9934, 0.7906], ["O", 0.9326, 0.311, 0.9339], ["O", 0.6453, 0.8782, 0.9597], ["O", 0.5246, 0.5428, 0.7809], ["O", 0.0889, 0.1751, 0.7708], ["B", 0.4587, 0.943, 0.6975], ["O", 0.1639, 0.7437, 0.6846], ["B", 0.2892, 0.9117, 0.7395], ["B", 0.1303, 0.8383, 0.6963], ["Sc", 0.9691, 0.0201, 0.6806], ["N", 0.8543, 0.152, 0.79], ["O", 0.7234, 0.573, 0.918], ["B", 0.73, 0.5947, 0.9475], ["Sc", 0.6792, 0.1597, 0.8874], ["O", 0.0069, 0.2251, 0.6869], ["B", 0.0537, 0.8187, 0.8278], ["O", 0.7527, 0.6909, 0.6413], ["O", 0.0044, 0.5695, 0.77], ["Sc", 0.9619, 0.3731, 0.7927], ["N", 0.9254, 0.7891, 0.814], ["B", 0.5976, 0.9535, 0.9449], ["O", 0.7991, 0.2994, 0.9734], ["B", 0.5351, 0.8735, 0.6545], ["Sc", 0.0694, 0.2405, 0.7299], ["B", 0.6562, 0.7205, 0.653], ["O", 0.5277, 0.5881, 0.8478], ["O", 0.3797, 0.661, 0.8274], ["O", 0.4361, 0.9375, 0.8186], ["N", 0.5775, 0.7336, 0.7297], ["B", 0.0557, 0.1371, 0.9473], ["O", 0.4526, 0.2988, 0.6758], ["Sc", 0.2941, 0.7523, 0.7949], ["B", 0.6034, 0.8061, 0.7563], ["O", 0.2326, 0.6448, 0.7511], ["B", 0.7446, 0.1092, 0.7727], ["O", 0.5403, 0.7974, 0.8651], ["O", 0.7352, 0.8633, 0.7692], ["O", 0.1693, 0.8175, 0.8176], ["O", 0.6341, 0.9858, 0.9163], ["B", 0.5329, 0.3735, 0.6515], ["N", 0.4838, 0.9556, 0.639], ["O", 0.0482, 0.4014, 0.7499], ["O", 0.2919, 0.9206, 0.7689], ["N", 0.3712, 0.1392, 0.9569], ["O", 0.713, 0.3772, 0.8775], ["O", 0.4976, 0.8288, 0.7682], ["O", 0.739, 0.6105, 0.7563], ["B", 0.3475, 0.4288, 0.9013], ["O", 0.1473, 0.469, 0.9178], ["O", 0.9447, 0.5679, 0.8884], ["O", 0.7728, 0.8773, 0.6977], ["N", 0.3469, 0.302, 0.7705], ["N", 0.5144, 0.0051, 0.9597], ["B", 0.3788, 0.3529, 0.7412], ["O", 0.6265, 0.1271, 0.8464], ["O", 0.0865, 0.1578, 0.9178], ["O", 0.254, 0.3825, 0.8791], ["B", 0.8582, 0.4348, 0.8817], ["B", 0.6328, 0.7696, 0.7004], ["O", 0.4253, 0.03, 0.6831], ["O", 0.389, 0.5614, 0.9134], ["B", 0.6665, 0.6232, 0.8455], ["B", 0.1748, 0.4999, 0.6586], ["O", 0.456, 0.2867, 0.8539], ["B", 0.1415, 0.9525, 0.8769], ["Sc", 0.3128, 0.3885, 0.6761], ["O", 0.2093, 0.1649, 0.6722], ["B", 0.5346, 0.0719, 0.8241], ["Sc", 0.2581, 0.2667, 0.8439], ["O", 0.8224, 0.415, 0.8091], ["N", 0.2629, 0.5419, 0.6829], ["B", 0.5214, 0.9498, 0.7502], ["B", 0.0749, 0.9494, 0.7364], ["O", 0.2783, 0.3311, 0.7216], ["Sc", 0.7033, 0.8652, 0.8912], ["N", 0.1093, 0.5697, 0.6444]]}, "definitions": "The barrier for holes is the channel's valence edge less the insulator's, and that for electrons is the insulator's conduction edge less the channel's. By our own rule, the glass's valence edge passes over one filled level for every 20 anions, which in oxides usually puts it 0.2 to 0.7 eV under the highest, and with nitrogen can put it further. Its conduction edge passes over up to as many empty levels that are spread over fewer than ten atoms.", "run_times": ["r²SCAN and HSE06 on the channel's crystal (4 atoms): 11 s on 16 vCPUs (Intel Xeon).", "melt, quench and vibrations of the glass with PET-MAD, 6 runs (129 atoms): 2,625 to 3,085 s each on 4 vCPUs (AMD EPYC).", "r²SCAN relaxation of the glass in the DFT code, 6 runs (129 atoms): 164 to 560 s each on 16 vCPUs (AMD EPYC, Intel Xeon).", "levels of the glass in the DFT code, once with HSE06 and twice with dielectric-dependent PBE0, 6 runs (129 atoms): 253 to 499 s each on 16 vCPUs (AMD EPYC).", "melt and quench of the insulator on the channel with PET-MAD, 10 runs (314 atoms): 795 to 2,002 s each on 16 vCPUs (AMD EPYC, Intel Xeon).", "r²SCAN relaxation of the stack in the DFT code, 10 runs (404 atoms): 683 to 1,502 s each on 16 vCPUs (AMD EPYC, Intel Xeon)."]}